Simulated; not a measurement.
{"formula": "RbCoMnSe3", "space_group": "P2_1/m", "property": "Bader charges", "method": {"name": "r²SCAN, with Bader's analysis of the density", "program": "our DFT code", "known_error": "In our tests on over 100 crystals, our DFT code's and VASP's mean charges of an element differed by 0.01 e in the median, and by about 0.3 e at most, in perchlorates, where our DFT code's match a calculation with all the electrons."}, "notes": ["Sites are numbered by element in the order of the structure's list, and are given only where an element's atoms differ by 0.05 e or more.", "A Bader charge is not an oxidation state: in a salt it's usually smaller, and in an alloy it also counts how the atoms share the space.", "Our own script averages the atoms' charges, and gives any maximum of the density on a bond between two like atoms of a non-metal or metalloid to those atoms.", "Electrons between the atoms, as in an electride, count as an atom's unless the density has a maximum there.", "The remaining notes are on the crystal's structure and ground state.", "r²SCAN can give a metal moments that are too large, or that the real one lacks, and can choose the wrong order."], "caution": "The crystal's structure or ground state is in some doubt; see the notes after the results.", "structure": {"cell": {"a": 9.012, "b": 3.768, "c": 11.104, "beta": 121.32}, "sites": [["Rb", "2e", 0.0286, 0.25, 0.2272], ["Co", "2e", 0.5185, 0.25, 0.6042], ["Mn", "2e", 0.4729, 0.25, 0.1192], ["Se", "2e", 0.3214, 0.25, 0.8424], ["Se", "2e", 0.6737, 0.25, 0.4842], ["Se", "2e", 0.7005, 0.25, 0.8565]], "relaxed_in": "r²SCAN", "starting_structure": "a calculated one from the Open Quantum Materials Database"}, "values": {"mean_charges_e": {"Rb": 0.82, "Co": 0.71, "Mn": 1.18, "Se": -0.91}, "charges_of_unlike_sites_e": {"Se1": -0.95, "Se2": -0.84, "Se3": -0.92}, "mean_basin_volumes_Å3": {"Rb": 28.0, "Co": 13.2, "Mn": 12.2, "Se": 33.8}}, "ground_state": {"method": "r²SCAN", "program": "our DFT code", "energy_above_hull_meV_per_atom": 57, "magnetic_order": "antiferromagnetic"}, "notes_on_the_results": {"notes": ["The basins leave out 4% of the cell, where the density is under 0.001 electrons per bohr³.", "The remaining notes are on the crystal's structure and ground state.", "The crystal's relaxation moved far from the starting structure.", "The ground state's bands, in r²SCAN, touch or overlap only slightly, and that functional can close a real gap."]}, "run_times": {"this_property": ["Our DFT code, r²SCAN single point with Bader charges (12 atoms, 280 k-points, spin-polarised): 3.4 min on 16 vCPUs (Intel Xeon)."]}}